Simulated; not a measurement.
{"formula": "LaCuOS", "space_group": "P4/nmm", "property": "pair of antisites", "of": {"defect": "Cu and La on each other's sites", "charge": 0}, "method": {"name": "r²SCAN supercell, relaxed in a fixed cell", "program": "dft", "known_error": "It wasn't checked against measurement; in our tests larger cells changed it by up to 0.52 eV, and may change it by more where the two atoms aren't neighbours or leave their sites."}, "notes": ["Two nearby atoms of unlike elements, from among Cu and La, were exchanged in a supercell of 64 atoms that repeats every 11.3 Å, and all atoms were relaxed in the fixed cell.", "Only the neutral defect was calculated, though in a crystal with a gap a charged one may cost less.", "The remaining notes are on the crystal's structure and ground state.", "r²SCAN puts Cu's and Ag's filled d levels too high, so such a compound's gap is typically 0.6 to 1.1 eV too narrow, and can close."], "structure": {"origin_choice": 2, "cell": {"a": 3.98, "c": 8.536}, "sites": [["La", "2c", 0.25, 0.25, 0.3515], ["Cu", "2a", 0.75, 0.25, 0], ["O", "2b", 0.75, 0.25, 0.5], ["S", "2c", 0.25, 0.25, 0.8419]], "relaxed_in": "r²SCAN", "starting_structure": "a measured one from the Crystallography Open Database"}, "values": {"energy_to_exchange_two_nearby_atoms_eV": 6.51}, "ground_state": {"method": "r²SCAN", "program": "dft", "energy_above_hull_meV_per_atom": 0, "magnetic_order": "none"}, "notes_on_the_results": {"notes": ["The cheapest pair that stays exchanged is Cu–La (5.37 Å), whose exchange takes 6.51 eV.", "The mean distance to the atoms that were nearest to each site goes from 2.40 to 2.68 Å with La on Cu's site (4 S) and from 2.36 to 2.11 Å with Cu on La's site (4 O, which end at 1.97 to 2.26 Å). The distances that shorten by 0.4 Å or more, to under 3.6 Å, are 4 Cu–La from 3.79 to 3.30 Å, 1 Cu–Cu from 3.60 to 2.56 Å, 1 Cu–Cu from 3.98 to 2.57 Å, 1 Cu–S from 4.19 to 3.43 Å and 1 Cu–O from 4.27 to 3.05 Å. In all, 3 Cu move by 0.8 to 1.7 Å.", "The crystal's gap in r²SCAN is 1.93 eV, and the swap leaves 2.0 electrons in it, about 0.8 eV above the valence band, and 2.0 empty states in it, about 1.6 eV above the valence band. Further empty levels lie down to about 0.1 eV under the conduction band.", "One Cu lies 5.9 Å away, about as far as the supercell reaches, yet its bond to one Cu, which is 5.4 Å from the defect, goes from 2.81 to 2.70 Å. So the distortion may be that of the defect and its copies together, and a lone one's may differ. A learned potential (PET-OMat) gave DFT its first guesses, and found no other low minimum by pushing the atoms around this pair, leaving aside any in which it goes back. Also relaxed: Cu–La (5.88 Å) from a pushed guess, 0.35 eV higher; Cu–La (5.88 Å) from its first guess, 0.38 eV higher. Cu–La (3.60 Å) doesn't count, since on relaxing one of the two atoms goes back to its own site. But the exchange of Cu–La (3.60 Å) then leaves another defect, with an atom of Cu 3.7 Å from the nearest Cu site. That takes only about 2.1 eV, on the relaxation's k-points and with no further check, so the crystal may disorder more easily than its swap suggests."]}, "run_times": {"this_property": ["The learned potential PET-OMat, relaxations of a supercell with an antisite pair, 2 runs (64 atoms): 47 s (1 defect position) and 68 s (2 defect positions) on 16 vCPUs (AMD EPYC).", "r²SCAN relaxation in a fixed cell, 5 runs (64 atoms, 2×2×2 k-mesh): from 38 s (7 steps) to 91 s (21 steps) on 16 vCPUs (AMD EPYC), summing to 5.4 min.", "r²SCAN single point, 9 runs (64 atoms): from 32 s to 79 s (both of those: 2×2×2 k-mesh, spin-polarised) on 16 vCPUs (AMD EPYC), summing to 8.5 min.", "r²SCAN single point, 2 runs (8 atoms): 6 s (64 k-points) and 9 s (128 k-points) on 4 vCPUs (AMD EPYC).", "Together these used 4.2 vCPU-hours.", "Its runs, timed or not, include those on the perfect crystal."]}}